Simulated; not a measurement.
{"formula": "BaPt4Sn4", "space_group": "P4_2/n", "property": "relaxed structure and formation energy", "method": {"name": "r²SCAN", "program": "our DFT code", "known_error": "On alloys and other crystals with few anions or none in our tests, it missed measured formation enthalpies by 0.05 eV per atom and volumes by 1.5% on average. Its competing phases and elements may have used any of our builds. Put on one zero, their energies agreed within 0.13 meV per atom in nine of ten, but about one magnetic run in fifty ended in another state."}, "notes": ["A learned potential took the relaxation's first steps, and DFT finished it. No distortion of lower symmetry was looked for, except any that an order of spins or orbitals brings, so the crystal may be unstable against one.", "The values with spin–orbit coupling rest on a further run, with no atom moved. All the others leave it out. In our tests on six compounds, our DFT code and VASP differed by 0.01 eV per atom on average in the coupling's effect on the formation energy.", "The hull is built from a list of measured and predicted phases of these elements, in the same method. Most of those were relaxed by a learned potential and then loosely by DFT, which in a few left the potential's cell as it was.", "In our tests the cohesive energies of 22 transition metals missed by 0.4 eV per atom on average, and a compound carries its elements' errors in proportion.", "The states at the Fermi level are averaged over about 0.1 eV.", "The formation energy is relative to bcc Ba, fcc Pt and grey Sn.", "Our list of phases has no other structure of this formula, so none was compared.", "r²SCAN puts grey tin, the reference for Sn, about 0.1 eV per atom too far below white tin, the metal (against the real difference in Mehl et al., arXiv:2010.07168). So a metal's formation energy can be about 0.1 eV too high for each Sn atom, as our fit to measured intermetallics also finds, with a wide scatter. That changes its energy above the hull only where elemental Sn is a competing phase."], "values": {"formation_energy_eV_per_atom": -0.684, "energy_above_hull_meV_per_atom": 69, "cohesive_energy_eV_per_atom": 4.88, "band_gap_eV": 0.0, "states_at_fermi_level_per_eV_per_atom": 0.32, "unenhanced_sommerfeld_coefficient_mJ_per_K2_per_mol_of_atoms": 0.76, "density_g_per_cm3": 10.55, "volume_Å3_per_atom": 24.34, "magnetic_order": "none", "formation_energy_with_spin_orbit_eV_per_atom": -0.647, "band_gap_with_spin_orbit_eV": 0.0, "states_at_fermi_level_with_spin_orbit_per_eV_per_atom": 0.34, "dimensions_of_bonding": 3, "is_polar": false, "nearest_neighbours_Å": {"Pt–Sn": 2.68, "Ba–Pt": 3.39}, "neighbours": {"Ba": "8 Pt (4 at 3.39 and 4 at 4.07 Å) and 8 Sn (4 at 3.67 and 4 at 4.18 Å) [4 more Sn at 4.67 Å]", "Pt": "5 Sn (2 at 2.68, 2 at 2.73 and 1 at 2.78 Å), 1 Pt at 2.78 Å and 2 Ba at 3.39 and 4.07 Å [5 more Pt at 3.98 to 4.08 Å]", "Sn": "5 Pt (2 at 2.68, 2 at 2.73 and 1 at 2.78 Å), 5 Sn (1 at 3.26 and 4 at 3.51 Å) and 2 Ba at 3.67 and 4.18 Å [1 more Sn at 3.67 Å]"}, "lowest_mixture_of_other_formulas": [{"formula": "BaPt2Sn2", "space_group": "P2_1/m", "share_of_atoms": 0.556, "formation_energy_eV_per_atom": -0.869, "structure_is_from": "OQMD"}, {"formula": "PtSn", "space_group": "P6_3/mmc", "share_of_atoms": 0.444, "formation_energy_eV_per_atom": -0.607, "structure_is_from": "the Materials Project"}], "energy_above_that_mixture_meV_per_atom": 69}, "structure": {"origin_choice": 2, "cell": {"a": 9.1, "c": 5.291}, "sites": [["Ba", "2a", 0.25, 0.25, 0.25], ["Pt", "8g", 0.0792, 0.58, 0.6776], ["Sn", "8g", 0.1181, 0.6288, 0.1724]], "relaxed_in": "r²SCAN", "before_relaxation": {"source": "a calculated one from the Alexandria database", "space_group": "P4_2/n", "origin_choice": 2, "cell": {"a": 9.167, "c": 5.344}, "sites": [["Ba", "2a", 0.25, 0.25, 0.25], ["Pt", "8g", 0.0793, 0.5806, 0.6754], ["Sn", "8g", 0.1172, 0.6282, 0.1698]]}}, "notes_on_the_results": {"notes": ["No lower state came from starting with parallel spins."]}, "run_times": {"relaxation_and_ground_state": ["The learned potential PET-MAD, first guess at the structure, which DFT may not use (18 atoms): 12 s on 4 vCPUs (AMD EPYC).", "Our DFT code, r²SCAN single point, 2 runs (18 atoms): 31 s (72 k-points, light settings) and 42 s (24 k-points, spin-polarised) on 4 vCPUs (Intel Xeon).", "Our DFT code, r²SCAN single point, 3 runs (18 atoms): from 11 s (72 k-points, spin-polarised, light settings) to 23 s (192 k-points) on 16 vCPUs (Intel Xeon), summing to 48 s.", "Our DFT code, r²SCAN relaxation, 2 runs (18 atoms): 18 s (80 k-points, 5 steps) and 29 s (192 k-points, 4 steps) on 16 vCPUs (Intel Xeon).", "Our DFT code, r²SCAN single point with band energies (18 atoms, 90 k-points, bands at 90 k-points): 21 s on 16 vCPUs (Intel Xeon).", "Our DFT code, r²SCAN single point with density of states (18 atoms, 54 k-points, 432-point k-mesh for the density of states): 34 s on 16 vCPUs (Intel Xeon).", "Our DFT code, r²SCAN+SOC single point with density of states (18 atoms, 54 k-points, 432-point k-mesh for the density of states): 74 s on 16 vCPUs (Intel Xeon).", "Together these used 65 vCPU-minutes."]}}